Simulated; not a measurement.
{"formula": "CaFe2As2", "space_group": "I4/mmm", "property": "magnetocrystalline anisotropy and orbital moments", "method": {"name": "r²SCAN with spin–orbit coupling, in the projected form, by second variation, summed by tetrahedra", "program": "dft", "known_error": "On 20 ferromagnetic metals in our tests, given their measured structures and orders, it had the measured easy direction for 16 and the anisotropy constant within a factor of two for 10, but another order can reverse its sign. r²SCAN has no unique form for spins that can tilt. On 60 random magnets with small cells, in the DFT code but with smearing, older PAW data and coarser k-meshes, the spin–orbit part in its multicollinear form, which we trust less, differed from the projected form's by a median of 21%, and had the other sign for 6. In the projected form, second variation came within 10% of self-consistent runs for 56 of the 58 of those that had both."}, "notes": ["These values belong to the calculated collinear order, which may well not be the real one, and another order would have others.", "In the calculated order, spins are opposed in half of the Fe–Fe pairs at 2.75 Å and in all at 3.90 Å. The real crystal's pattern can be another.", "The anisotropy is for 0 K, and includes the dipolar energy. We haven't tested the orbital moments against measurements.", "The remaining notes are on the crystal's structure and ground state.", "In square sheets of Fe in tetrahedra, r²SCAN gives moments that are too large, and often a gap. Real crystals with such sheets are mostly metals, with smaller moments or, as in FeSe and LiFeAs, no magnetic order.", "r²SCAN can give a metal moments that are too large, or that the real one lacks, and can choose the wrong order."], "caution": "The crystal's structure or ground state is in some doubt; see the notes after the results.", "structure": {"cell": {"a": 3.896, "c": 12.244}, "sites": [["Ca", "2a", 0, 0, 0], ["Fe", "4d", 0, 0.5, 0.25], ["As", "4e", 0, 0, 0.3672]], "relaxed_in": "r²SCAN", "starting_structure": "a calculated one from the Materials Project"}, "values": {"anisotropy_constant_MJ_per_m3": 0.34, "anisotropy_energy_meV_per_magnetic_atom": 0.098, "easy_axis": "[1 −1 0]", "hard_axis": "[110]", "direction_is_clear_of_the_k_point_error": true, "orbital_moments_μB": {"spins along [1 −1 0]": {"Fe": 0.068}, "spins along c": {"Fe": 0.066}}}, "ground_state": {"method": "r²SCAN", "program": "dft", "energy_above_hull_meV_per_atom": null, "magnetic_order": "antiferromagnetic"}, "notes_on_the_results": {"notes": ["Spin–orbit coupling is added to the collinear state by second variation. In r²SCAN the spin moments within atomic spheres are Fe ±2.81 μB.", "The easiest direction is [1 −1 0]. Spins along c cost 0.098 meV per magnetic atom more, and along [110], the hardest, 0.219. The barrier between the first two is K = 0.337 MJ/m³, to within about 0.001 from the k-points and how they are summed. The order has less symmetry than the crystal, and this is for the domain whose spins are reversed by the shortest step along [1 −1 1] and kept by that along [111].", "In meV per magnetic atom, the energy along c less that along [1 −1 0] is made of +0.053 from spin–orbit coupling in second variation with smearing, +0.000 from removing the smearing and +0.044 from the dipolar fields between the atoms (without a sample's shape). Half the change in each element's spin–orbit energy is Ca +0.001, Fe −0.075, As +0.124. That splits what two elements cause together equally between them, and would add up to the first part if second order were exact.", "Orbital moments are means over a site's atoms, projected on orthogonalised (Löwdin) atomic orbitals, in second variation, and positive where parallel to the atom's spin.", "The dipolar part is summed over the spin density of the run without spin–orbit coupling. It leaves out each atom's field on itself, taking an atom to be all the points that lie nearest to it. With touching spheres as the atoms, it would be +0.042 meV per magnetic atom, in place of +0.044.", "In its projected form, r²SCAN sees the spin density only along the direction that is being tested, so a tilt of the spins away from that direction has no exchange field.", "The finest k-mesh has 2,048 points. The directions' energies are summed on it by tetrahedra, which have no smearing but converge more slowly with the k-mesh. The density, the spin and orbital moments and the elements' shares have a Gaussian smearing of 0.1 eV. The PAW data and the cutoff, of 561 eV, are the defaults of the DFT code.", "The remaining notes are on the crystal's structure and ground state.", "In its magnetic order, a distortion strains the crystal by up to 2.1%, which is averaged out in the structure that is given."]}, "run_times": {"this_property": ["r²SCAN single point (10 atoms, 256 k-points, spin-polarised): 28 s on 4 vCPUs (Intel Xeon).", "NumPy and SciPy, dipolar sum over the spin density: 5 s on 4 vCPUs (Intel Xeon).", "r²SCAN single point with force-theorem magnetic anisotropy, continued from the converged state, 2 runs (10 atoms, 256 k-points, spin-polarised): 1.9 min and 7.8 min (2,048-point k-mesh for the non-self-consistent bands) on 4 vCPUs (Intel Xeon).", "Together these used 41 vCPU-minutes."]}}